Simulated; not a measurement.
{"formula": "NbAu3Zn2", "space_group": "P4/mmm", "property": "relaxed structure and formation energy", "method": {"name": "r²SCAN", "program": "our DFT code", "known_error": "On alloys and other crystals with few anions or none in our tests, it missed measured formation enthalpies by 0.05 eV per atom and volumes by 1.5% on average. Its competing phases and elements may have used any of our builds. Put on one zero, their energies agreed within 0.13 meV per atom in nine of ten, but about one magnetic run in fifty ended in another state."}, "notes": ["A learned potential took the relaxation's first steps, and DFT finished it. No distortion of lower symmetry was looked for, except any that an order of spins or orbitals brings, so the crystal may be unstable against one.", "The values with spin–orbit coupling rest on a further run, with no atom moved. All the others leave it out. In our tests on six compounds, our DFT code and VASP differed by 0.01 eV per atom on average in the coupling's effect on the formation energy.", "The hull is built from a list of measured and predicted phases of these elements, in the same method. Most of those were relaxed by a learned potential and then loosely by DFT, which in a few left the potential's cell as it was.", "In our tests the cohesive energies of 22 transition metals missed by 0.4 eV per atom on average, and a compound carries its elements' errors in proportion.", "The states at the Fermi level are averaged over about 0.1 eV.", "A label such as Au1 counts that element's sites, in the structure's order.", "The formation energy is relative to bcc Nb, fcc Au and hcp Zn.", "Our list of phases has no other structure of this formula, so none was compared."], "values": {"formation_energy_eV_per_atom": -0.206, "energy_above_hull_meV_per_atom": 10, "cohesive_energy_eV_per_atom": 3.48, "band_gap_eV": 0.0, "states_at_fermi_level_per_eV_per_atom": 0.37, "unenhanced_sommerfeld_coefficient_mJ_per_K2_per_mol_of_atoms": 0.87, "density_g_per_cm3": 13.88, "volume_Å3_per_atom": 16.24, "magnetic_order": "none", "formation_energy_with_spin_orbit_eV_per_atom": -0.223, "band_gap_with_spin_orbit_eV": 0.0, "states_at_fermi_level_with_spin_orbit_per_eV_per_atom": 0.38, "dimensions_of_bonding": 3, "is_polar": false, "nearest_neighbours_Å": {"Au–Zn": 2.74, "Nb–Au": 2.88}, "neighbours": {"Nb": "8 Au at 2.88 Å and 4 Nb at 2.98 Å [cuboctahedron]", "Au1": "8 Zn at 2.74 Å and 4 Au at 2.98 Å [cuboctahedron]", "Au2": "4 Zn at 2.74 Å, 4 Nb at 2.88 Å and 4 Au at 2.98 Å [cuboctahedron]", "Zn": "8 Au at 2.74 Å and 4 Zn at 2.98 Å [cuboctahedron]"}, "shortest_distances_of_other_pairs_Å": {"Nb–Zn": 3.72}, "lowest_mixture_of_other_formulas": [{"formula": "AuZn", "space_group": "P2_13", "share_of_atoms": 0.667, "formation_energy_eV_per_atom": -0.232, "structure_is_by_analogy": true}, {"formula": "Nb3Au2", "space_group": "I4/mmm", "share_of_atoms": 0.208, "formation_energy_eV_per_atom": -0.193, "structure_is_from": "the Materials Project"}, {"formula": "NbAu2", "space_group": "P6/mmm", "share_of_atoms": 0.125, "formation_energy_eV_per_atom": -0.168, "structure_is_from": "the Materials Project"}], "energy_above_that_mixture_meV_per_atom": 10}, "structure": {"cell": {"a": 2.983, "c": 10.949}, "sites": [["Nb", "1a", 0, 0, 0], ["Au", "1d", 0.5, 0.5, 0.5], ["Au", "2h", 0.5, 0.5, 0.1796], ["Zn", "2g", 0, 0, 0.3397]], "relaxed_in": "r²SCAN", "before_relaxation": {"source": "a calculated one from the Alexandria database", "space_group": "P4/mmm", "cell": {"a": 2.99, "c": 11.272}, "sites": [["Nb", "1a", 0, 0, 0], ["Au", "1d", 0.5, 0.5, 0.5], ["Au", "2h", 0.5, 0.5, 0.1771], ["Zn", "2g", 0, 0, 0.3383]]}}, "notes_on_the_results": {"notes": ["The AuZn in the mixture lies 10 meV per atom below a measured form, which is in space group Pm-3m (COD 1510322).", "No lower state came from starting with parallel or opposed spins."]}, "run_times": {"relaxation_and_ground_state": ["The learned potential PET-MAD, first guess at the structure, which DFT may not use (6 atoms): 11 s on 4 vCPUs (AMD EPYC).", "Our DFT code, r²SCAN single point, 12 runs: from 6 s (6 atoms, 324 k-points, light settings) to 27 s (12 atoms, 200 k-points, spin-polarised, light settings) on 4 vCPUs (AMD EPYC), summing to 2.6 min.", "Our DFT code, r²SCAN relaxation (6 atoms, 392 k-points, 7 steps): 16 s on 4 vCPUs (AMD EPYC).", "Our DFT code, r²SCAN relaxation (6 atoms, 864 k-points, 4 steps): 8 s on 16 vCPUs (AMD EPYC).", "Our DFT code, r²SCAN single point with band energies (6 atoms, 484 k-points, bands at 207 k-points): 20 s on 4 vCPUs (AMD EPYC).", "Our DFT code, r²SCAN single point with density of states (6 atoms, 200 k-points, 1,600-point k-mesh for the density of states): 16 s on 4 vCPUs (AMD EPYC).", "Our DFT code, r²SCAN+SOC single point with density of states (6 atoms, 200 k-points, 1,600-point k-mesh for the density of states): 15 s on 16 vCPUs (AMD EPYC).", "Together these used 21 vCPU-minutes."]}}